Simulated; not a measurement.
{"property": "adsorption energy", "adsorbate": "F", "adsorbate_name": "fluorine atom", "adsorbate_formula": "F", "surface": "bare rutile SnO₂(110)", "series": ["Adsorption of single atoms on bare rutile SnO₂(110), changing the element", "Adsorption of the radicals CH3, NH2, OH and F on bare rutile SnO₂(110), changing the element", "Adsorption of F on bare oxides, changing the oxide", "Adsorption of F on the bare (110) faces of rutile oxides, changing the metal", "Adsorption of F on rutile SnO₂(110), changing how the surface is ended"], "definition": "The energy of the slab with one adsorbate, less those of the relaxed clean slab and the free adsorbate, so that a negative one means binding. It has no zero-point, thermal or spin–orbit term.", "method": "Plane-wave PAW DFT, with a dipole correction and Gaussian smearing of 0.01 eV, extrapolated to none. r²SCAN+rVV10 relaxed the slabs at a cutoff of 570 eV with the Γ point. rev-vdW-DF2, RPBE-D3 and HSE06-D3 are self-consistent single points on those structures, at 510 eV. D3 is the dftd3 library's, with zero damping for RPBE and Becke–Johnson damping for HSE06. The free adsorbate is in a box, at Γ. The DFT code's cutoffs are the middle of a smooth edge, and its single points have its search for lower electronic states. Its runs with the adsorbate are spin-polarised, with the total moment held. This state may have a partly filled band, so it and the clean slab also had single points with a Γ-centred 3×3 mesh. Those move its energy in r²SCAN+rVV10 only by 0.03 eV (1% of the first value), and the first mesh's values are kept.", "slab": "The slab was cut from the bulk crystal, with 4 trilayers, of which the lowest 2 are held. Its back is bare and relaxed. Its cell has 96 O and 48 Sn, and one adsorbate on one side, which is 0.78 per nm².", "search": "The learned potential PET-MAD with D3 proposed poses from 64 starts and 8 further moves. DFT took a few steps in 3 trials, and went on to relax 2. The search didn't look for reactions with the surface or for sites beneath it, which may lie lower. Starts were put in contact, so a barrier may lie between the gas and a structure here.", "known_errors": "Against 25 measured energies of small molecules on bare MgO, TiO₂ and ZnO, r²SCAN+rVV10 passed our check. It missed them by 0.12 eV on average (20% of their mean), always binding too strongly, and changes between like cases by 0.08 eV (23%). The other methods' errors in the energies were 9% in rev-vdW-DF2, 17% in RPBE-D3, 24% in HSE06-D3 and 19% in ωB97M-V. None of those adsorbates had F, so this case counts as unchecked. In 76 adsorptions of molecules on silicon and, less often, its oxide and nitride, mostly weak ones, the mean differences from our values corrected to CCSD(T) were 8% (0.05 eV) for r²SCAN+rVV10, 10% for rev-vdW-DF2, 12% for ωB97M-V, 15% for RPBE-D3 and 17% for HSE06-D3. In 70 random cases, two searches that were at least as thorough as this one differed by over 0.05 eV in five (by up to 1.2 eV, or about 50%), and in a sixth only one of them found a minimum with the molecule whole. So a lower structure is missed in a few per cent or more. In 25 cases, 1.3 to 2 times the area moved the energy by 0.02 eV on average (1%), and 0.19 at most. In 27 cases on nine crystalline faces, a slab half as thick again moved it by 0.01 eV on average (1%) and 0.08 at most, but on rutile TiO₂(110) the thickness moved it by up to 0.3 eV (12%).", "notes": ["Binding on this face changes with the number of layers. On the bare slab, split water is bound about 0.1 eV (6%) more weakly than with five or six."], "doubts": ["Some of these results are doubtful; see the notes after them."], "adsorption_energy_eV": {"r²SCAN+rVV10": -2.6, "rev-vdW-DF2": -2.73, "RPBE-D3": -2.46, "HSE06-D3": -1.99}, "the_same_from_half_of_F2_eV": {"r²SCAN+rVV10": -1.74, "rev-vdW-DF2": -1.56, "RPBE-D3": -1.48, "HSE06-D3": -1.21}, "in_r²SCAN+rVV10": {"geometry": {"about": "A bond here is a distance within 0.4 Å of the sum of two covalent radii, or 0.3 Å with H.", "binding": "It is bonded to 1 Sn of the surface.", "bonds_to_the_surface": {"adsorbate F to surface Sn (which had bonds to 5 O)": {"ang": [1.92], "bond_index_ICOBI": [0.56]}}, "height_of_its_lowest_F_over_the_outermost_O_ang": 0.55, "largest_move_in_the_slab_but_for_H_ang": {"Sn": 0.19}, "shortest_distance_to_its_periodic_images_ang": 11.71}, "parts_of_the_energy_eV": {"straining_the_slab": 0.77, "joining_the_two_in_those_shapes": -3.37}, "rVV10's_term_within_the_whole_eV": -0.09, "bader_charges_e": {"net_on_the_adsorbate's_atoms": -0.72, "at_its_closest_bonds_before_and_after": {"surface Sn (which had bonds to 5 O)": [2.53, 2.65]}}, "shift_of_the_vacuum_level_on_adsorption_eV": 0.29, "moments_muB": {"free_adsorbate": 1.0, "clean_slab": 0.0, "slab_with_the_adsorbate": 1.0, "of_which_on_the_adsorbate_by_hirshfeld": 0.01, "largest_on_an_atom_of_the_slab": {"O": 0.43}}, "vibrations": {"about": "Harmonic and unscaled. The slab is fixed but for atoms bonded to the adsorbate (unless 6.5 or more times as heavy as their partner), so some modes are partly the slab's. The zero-point change is with all of it fixed. The adsorbed list has only modes with over 12% of their kinetic energy on the adsorbate. Modes against the surface are rough, and those under 100 cm⁻¹ aren't listed.", "adsorbed_per_cm": [602], "change_of_zero_point_energy_on_adsorption_eV": 0.05}, "structure": {"about": "In Å, from the slab's nearest atom, with z along the outward normal.", "cell_ang": [[11.709, 0.0, 0.0], [4.018, 10.997, 0.0], [0.0, 0.0, 30.0]], "adsorbate": ["F 0.00 -0.01 1.92"], "nearest_atoms_of_the_slab": ["Sn 0.00 0.00 0.00", "O 2.08 -0.10 -0.02", "O -0.62 -1.99 -0.02", "O -2.08 0.10 -0.02", "O 0.62 1.99 -0.02", "O 1.93 -2.76 1.37", "O -1.93 2.76 1.37", "Sn -2.62 -1.84 -0.20", "Sn 2.63 1.83 -0.20", "O 0.00 0.00 -2.09"]}}, "orbital_levels_from_the_vacuum_eV": {"about": "A thin slab's edges differ from a thick crystal's, and may be those of either face. An empty level within 1.2 eV of the vacuum is left out.", "r²SCAN+rVV10": {"clean_slab_over_the_whole_zone": {"highest_filled": -7.83, "lowest_empty": -6.4}, "free_adsorbate": {"highest_filled": -10.74, "lowest_empty": -8.07}, "with_the_adsorbate_on_the_mesh": {"highest_filled": -8.14, "lowest_empty": -8.1, "shares_of_those_on_the_adsorbate": [0.0, 0.01]}}, "HSE06": {"clean_slab_over_the_whole_zone": {"highest_filled": -8.64, "lowest_empty": -6.22}, "free_adsorbate": {"highest_filled": -12.13, "lowest_empty": -7.11}, "with_the_adsorbate_on_the_mesh": {"highest_filled": -8.27, "lowest_empty": -8.03, "shares_of_those_on_the_adsorbate": [0.0, 0.01]}}}, "notes_on_the_results": {"doubts": ["In HSE06, the DFT code gave the warning gap_may_close for the slab with the adsorbate.", "With the adsorbate the slab has little or no gap in r²SCAN+rVV10, so the energy may depend more than usual on the cell, the mesh and the functional."]}, "runs_below": "They are those on the slab with its adsorbate, and any that ran out of memory. The references' had like inputs, and are left out with their warnings. The first steps were stopped after six on purpose, which the DFT code can call a failure.", "run_times": ["search for poses with the learned potential PET-MAD-S 1.6.0 and D3 (145 atoms): 887 s on 16 vCPUs (AMD EPYC).", "r²SCAN+rVV10 first steps from several poses in the DFT code (145 atoms): 702 s on 8 vCPUs (AMD EPYC).", "r²SCAN+rVV10 relaxation, 2 runs (145 atoms): 498 to 514 s each on 8 vCPUs (Intel Xeon).", "r²SCAN+rVV10 forces at displaced structures, for vibrations, in the DFT code (145 atoms): 1,861 s on 8 vCPUs (AMD EPYC).", "r²SCAN+rVV10 single point (145 atoms): 973 s on 8 vCPUs (AMD EPYC).", "rev-vdW-DF2 and RPBE single points (145 atoms): 413 s on 8 vCPUs (AMD EPYC).", "HSE06 single point (145 atoms): 53 s on one H200.", "r²SCAN+rVV10 single point (145 atoms): 667 s on 32 vCPUs (AMD EPYC)."]}